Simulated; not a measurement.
{"formula": "Cs2HgSe2", "space_group": "Pbam", "property": "the band gap in LAK, TASK, mTASK or HLE17, semilocal stand-ins for a hybrid", "method": {"name": "a meta-GGA made for gaps, starting from the crystal as relaxed in r²SCAN+rVV10", "program": "VASP 6.6.1", "settings": {"functional": "LAK"}, "run_in": "LAK", "in_general": "Each meta-GGA is self-consistent on the ground state's structure and magnetic order, without spin–orbit coupling. Against measured gaps, our mean signed errors for s–p semiconductors and for insulators over 4.5 eV were: TASK +0.1 and −0.5 eV, mTASK +0.4 and +0.5, LAK −0.2 and −2.4, HLE17 −0.3 and −1.7, and r²SCAN −0.6 and −2.5. All were low for oxides with empty d shells, and TASK averaged −0.7 in oxides and fluorides. VASP gives the levels, and our own scripts find the band edges. Any check in GPAW calls Libxc through a wrapper of our own for LAK and HLE17, and makes some of its PAW files afresh."}, "values": {"band_gap_in_LAK_in_eV": 2.4, "excess_of_the_least_direct_gap_over_the_band_gap_in_LAK_in_eV": 0.03}, "structure": {"cell": {"a": 8.221, "b": 10.265, "c": 4.734}, "sites": [["Cs", "4g", 0.1057, 0.3314, 0], ["Hg", "2b", 0, 0, 0.5], ["Se", "4h", 0.2282, 0.5933, 0.5]], "relaxed_in": "r²SCAN+rVV10", "starting_structure": "a measured one from the Crystallography Open Database"}, "notes_on_the_results": {"notes": ["Band gap in LAK, by VASP, on the structure that r²SCAN+rVV10 gave: 2.40 eV, indirect, from a point near k = (0.35, 0, 0) to Γ. At their nearest, the two edges' k-points lie 0.26 Å⁻¹ apart. The least direct gap is 2.43 eV, at Γ. Here k is in the reciprocal axes of the conventional cell.", "Band gap in r²SCAN+rVV10 itself, by our DFT code in the ground state: 2.26 eV, indirect, from a point near k = (0.35, 0, 0) to Γ."]}, "run_times": {"this_calculation": ["VASP, LAK ground state and band-edge search (10 atoms, 45 k-points): 4.4 min on 16 vCPUs (Intel Xeon)."]}}